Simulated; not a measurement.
{"formula": "C8H12N2NiO4S2", "space_group": "P2_1", "property": "electric field gradients and quadrupole couplings", "method": {"name": "r²SCAN+rVV10", "program": "our DFT code", "known_error": "In our tests on 74 crystals, none a known magnet or with a U, 83 quadrupole couplings lay typically 10% from the measured ones, but small ones can be far off, and in four salts with nearly degenerate d orbitals Fe's Mössbauer splittings were mostly 1.6 to 3 times too large."}, "notes": ["The gradients are for atoms at rest. Vzz is the tensor's principal value of largest size. A coupling is the size of eQVzz/h, for the isotope's tabulated quadrupole moment Q (Stone, IAEA, INDC(NDS)-0833, 2021). A site's number counts its element's sites in the structure's order.", "The gradient at Ni is less sure than the known error says. In our repeats of gradients over 0.3 × 10²¹ V/m² that passed our other checks, our DFT code's and VASP's sizes differed by over a quarter at 17 of 48 sites of Ni and 12 of 44 of Ir, against 4% of all others.", "The gradients are those of the magnetic state, whose order, uneven filling of the orbitals or slight distortion can give a site a gradient or an asymmetry that the structure's symmetry forbids. Where it makes a site's atoms differ, the largest is given. An NQR line leaves out the hyperfine field of that order, which would split it.", "Our tests had no ²H, and no ¹⁴N in a molecule. Where water or a CH₃, NH₃ or NH₄ group turns, a measured coupling is an average, and can be far smaller.", "The remaining notes are on the crystal's structure and ground state.", "Without a U, the gap in r²SCAN+rVV10 of a compound with moments on an open d shell can be several times too narrow.", "r²SCAN+rVV10 can choose the wrong magnetic order, or give one to a crystal that really has none."], "caution": "Some of these results are doubtful; see the notes after them.", "structure": {"cell": {"a": 5.864, "b": 9.956, "c": 9.74, "beta": 88.83}, "sites": [["N", "2a", 0.0302, 0, 0.1229], ["N", "2a", 0.2623, 0.0797, 0.7302], ["H", "2a", 0.1428, 0.2228, 0.3114], ["H", "2a", 0.0778, 0.4213, 0.8925], ["H", "2a", 0.1344, 0.27, 0.6752], ["H", "2a", 0.1553, 0.0394, 0.6603], ["H", "2a", 0.1311, 0.6981, 0.6133], ["H", "2a", 0.2053, 0.5725, 0.3912], ["H", "2a", 0.237, 0.8489, 0.2062], ["H", "2a", 0.2761, 0.5942, 0.8146], ["H", "2a", 0.362, 0.2702, 0.7938], ["H", "2a", 0.3637, 0.0119, 0.1972], ["H", "2a", 0.4185, 0.5072, 0.5005], ["H", "2a", 0.4576, 0.906, 0.7061], ["Ni", "2a", 0.1434, 0.038, 0.9271], ["C", "2a", 0.0012, 0.6532, 0.6802], ["C", "2a", 0.0703, 0.7404, 0.9161], ["C", "2a", 0.0948, 0.6182, 0.8223], ["C", "2a", 0.2062, 0.9562, 0.2172], ["C", "2a", 0.2936, 0.2219, 0.7028], ["C", "2a", 0.3863, 0.5322, 0.1481], ["C", "2a", 0.3874, 0.5688, 0.4103], ["C", "2a", 0.4856, 0.014, 0.7165], ["O", "2a", 0.064, 0.2339, 0.981], ["O", "2a", 0.1861, 0.8401, 0.8787], ["O", "2a", 0.1743, 0.5209, 0.1575], ["O", "2a", 0.4951, 0.0524, 0.9594], ["S", "2a", 0.0985, 0.9958, 0.3896], ["S", "2a", 0.4989, 0.7367, 0.4412]], "relaxed_in": "r²SCAN+rVV10", "starting_structure": "a measured one from the Crystallography Open Database"}, "values": {"sites": {"N1": {"Vzz_1e21_V_per_m2": -7.76, "asymmetry": 0.42, "Vzz_axis": "at 65° to the line to its nearest atom, an H", "isotope": "14N", "quadrupole_coupling_size_MHz": 3.84, "highest_NQR_line_MHz": 3.28}, "N2": {"Vzz_1e21_V_per_m2": -7.81, "asymmetry": 0.27, "Vzz_axis": "at 67° to the line to its nearest atom, an H", "isotope": "14N", "quadrupole_coupling_size_MHz": 3.86, "highest_NQR_line_MHz": 3.16}, "H1": {"Vzz_1e21_V_per_m2": 2.68, "asymmetry": 0.02, "isotope": "2H", "quadrupole_coupling_size_MHz": 0.185, "highest_NQR_line_MHz": 0.14}, "H2": {"Vzz_1e21_V_per_m2": 3.21, "asymmetry": 0.12, "isotope": "2H", "quadrupole_coupling_size_MHz": 0.222, "highest_NQR_line_MHz": 0.173}, "H3": {"Vzz_1e21_V_per_m2": 2.72, "asymmetry": 0.03, "isotope": "2H", "quadrupole_coupling_size_MHz": 0.188, "highest_NQR_line_MHz": 0.142}, "H4": {"Vzz_1e21_V_per_m2": 3.48, "asymmetry": 0.13, "isotope": "2H", "quadrupole_coupling_size_MHz": 0.24, "highest_NQR_line_MHz": 0.188}, "H5": {"Vzz_1e21_V_per_m2": 2.82, "asymmetry": 0.02, "isotope": "2H", "quadrupole_coupling_size_MHz": 0.195, "highest_NQR_line_MHz": 0.147}, "H6": {"Vzz_1e21_V_per_m2": 2.85, "asymmetry": 0.02, "isotope": "2H", "quadrupole_coupling_size_MHz": 0.197, "highest_NQR_line_MHz": 0.148}, "H7": {"Vzz_1e21_V_per_m2": 2.75, "asymmetry": 0.03, "isotope": "2H", "quadrupole_coupling_size_MHz": 0.19, "highest_NQR_line_MHz": 0.144}, "H8": {"Vzz_1e21_V_per_m2": 2.72, "asymmetry": 0.06, "isotope": "2H", "quadrupole_coupling_size_MHz": 0.188, "highest_NQR_line_MHz": 0.144}, "H9": {"Vzz_1e21_V_per_m2": 2.68, "asymmetry": 0.04, "isotope": "2H", "quadrupole_coupling_size_MHz": 0.185, "highest_NQR_line_MHz": 0.141}, "H10": {"Vzz_1e21_V_per_m2": 2.71, "asymmetry": 0.04, "isotope": "2H", "quadrupole_coupling_size_MHz": 0.188, "highest_NQR_line_MHz": 0.143}, "H11": {"Vzz_1e21_V_per_m2": 2.75, "asymmetry": 0.04, "isotope": "2H", "quadrupole_coupling_size_MHz": 0.19, "highest_NQR_line_MHz": 0.145}, "H12": {"Vzz_1e21_V_per_m2": 2.65, "asymmetry": 0.05, "isotope": "2H", "quadrupole_coupling_size_MHz": 0.183, "highest_NQR_line_MHz": 0.14}, "Ni": {"Vzz_1e21_V_per_m2": -5.53, "asymmetry": 0.39, "isotope": "61Ni", "quadrupole_coupling_size_MHz": 21.7, "highest_NQR_line_MHz": 11.1}, "C1": {"Vzz_1e21_V_per_m2": 2.35, "asymmetry": 0.49}, "C2": {"Vzz_1e21_V_per_m2": 3.73, "asymmetry": 0.34}, "C3": {"Vzz_1e21_V_per_m2": 2.53, "asymmetry": 0.43}, "C4": {"Vzz_1e21_V_per_m2": 2.89, "asymmetry": 0.92}, "C5": {"Vzz_1e21_V_per_m2": 2.97, "asymmetry": 0.88}, "C6": {"Vzz_1e21_V_per_m2": 3.56, "asymmetry": 0.27}, "C7": {"Vzz_1e21_V_per_m2": 2.69, "asymmetry": 0.42}, "C8": {"Vzz_1e21_V_per_m2": 2.52, "asymmetry": 0.61}, "O1": {"Vzz_1e21_V_per_m2": -10.4, "asymmetry": 0.84, "isotope": "17O", "quadrupole_coupling_size_MHz": 6.45, "highest_NQR_line_MHz": 1.75}, "O2": {"Vzz_1e21_V_per_m2": -11.5, "asymmetry": 0.78, "isotope": "17O", "quadrupole_coupling_size_MHz": 7.1, "highest_NQR_line_MHz": 1.95}, "O3": {"Vzz_1e21_V_per_m2": -12.7, "asymmetry": 0.68, "isotope": "17O", "quadrupole_coupling_size_MHz": 7.85, "highest_NQR_line_MHz": 2.19}, "O4": {"Vzz_1e21_V_per_m2": -10.6, "asymmetry": 0.81, "isotope": "17O", "quadrupole_coupling_size_MHz": 6.58, "highest_NQR_line_MHz": 1.8}, "S1": {"Vzz_1e21_V_per_m2": -26.6, "asymmetry": 0.55, "isotope": "33S", "quadrupole_coupling_size_MHz": 44.7, "highest_NQR_line_MHz": 23.4}, "S2": {"Vzz_1e21_V_per_m2": -26.7, "asymmetry": 0.63, "isotope": "33S", "quadrupole_coupling_size_MHz": 44.8, "highest_NQR_line_MHz": 23.8}}}, "ground_state": {"method": "r²SCAN+rVV10", "program": "our DFT code", "energy_above_hull_meV_per_atom": 196, "magnetic_order": "ferromagnetic", "kind_of_order_is_decided_in_this_method": false}, "notes_on_the_results": {"notes": ["By Löwdin's projections, N1's p orbital along the axis of Vzz holds 1.65 electrons, and the two across it 1.22 each on average; N2's p orbital along the axis of Vzz holds 1.63 electrons, and the two across it 1.21 each on average. These counts move charge from anions to cations, so they compare only between sites with like neighbours, and to about 0.03 electron. In our tests such counts followed large changes of a gradient, but not always those of about 10%.", "Where the asymmetry is near 1, Vzz's sign and axis say little.", "The remaining notes are on the crystal's structure and ground state.", "Its volume ends 6% smaller than in the measured structure from which it began. The calculation leaves out thermal and zero-point expansion.", "The magnetic order is undecided, since the lowest states are too close to rank with confidence.", "The gap depends on the order: in r²SCAN+rVV10 and on the same k-points, another state, with opposed spins and no net moment, has a gap that is 0.07 eV wider."]}, "run_times": {"this_property": ["Our DFT code, r²SCAN+rVV10 single point with electric field gradients (58 atoms, 72 k-points, spin-polarised): 2.5 min on 16 vCPUs (AMD EPYC).", "Our DFT code, r²SCAN+rVV10 single point (58 atoms, 72 k-points, spin-polarised): 2.5 min on 16 vCPUs (AMD EPYC).", "Together these used 81 vCPU-minutes."]}}